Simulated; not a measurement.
{"property": "adsorption energy", "adsorbate": "Hhfac", "adsorbate_name": "hexafluoroacetylacetone (enol)", "adsorbate_formula": "C5H2F6O2", "surface": "a free sheet of graphene", "series": ["Adsorption of Hhfac on layered materials, changing the material"], "definition": "The energy of the slab with one adsorbate, less those of the relaxed clean slab and the free adsorbate, so that a negative one means binding. It has no zero-point, thermal or spin–orbit term.", "method": "Plane-wave PAW DFT, with a dipole correction and Gaussian smearing of 0.2 eV, extrapolated to none. r²SCAN+rVV10 relaxed the slabs at a cutoff of 570 eV with a shifted 3×3 mesh. rev-vdW-DF2 and RPBE-D3 are self-consistent single points on those structures, at 510 eV. D3 is the dftd3 library's, with zero damping for RPBE. The free adsorbate is in a box, at Γ with 0.01 eV of smearing, relaxed from a conformer that the learned potential OrbMol chose. The DFT code's cutoffs are the middle of a smooth edge, and its single points have its search for lower electronic states. The slab's runs have no spin.", "slab": "The sheet has the bulk crystal's lattice, and one atom is held so that it can't drift. Its cell has 50 C, and one adsorbate on one side, which is 0.77 per nm².", "search": "The learned potential PET-MAD with D3 and another learned potential proposed poses from 240 starts and 48 further moves. DFT took a few steps in 10 trials, and went on to relax 3. The search was for the whole molecule, and didn't look for its reactions, whose products may lie much lower. Starts were put in contact, so a barrier may lie between the gas and a structure here.", "known_errors": "Against 9 measured energies of hydrocarbons, N₂ and CO on graphite or graphene, r²SCAN+rVV10 passed our check. It missed them by 0.01 eV on average (3% of their mean), and changes between like cases by 0.02 eV (7%). The other methods' errors in the energies were 6% in rev-vdW-DF2 and 6% in RPBE-D3. None of those adsorbates had F, so this case counts as unchecked. In 76 adsorptions of molecules on silicon and, less often, its oxide and nitride, mostly weak ones, the mean differences from our values corrected to CCSD(T) were 8% (0.05 eV) for r²SCAN+rVV10, 10% for rev-vdW-DF2, 12% for ωB97M-V, 15% for RPBE-D3 and 17% for HSE06-D3. In 70 random cases, two searches that were at least as thorough as this one differed by over 0.05 eV in five (by up to 1.2 eV, or about 50%), and in a sixth only one of them found a minimum with the molecule whole. So a lower structure is missed in a few per cent or more. In 25 cases, 1.3 to 2 times the area moved the energy by 0.02 eV on average (1%), and 0.19 at most. In 27 cases on nine crystalline faces, a slab half as thick again moved it by 0.01 eV on average (1%) and 0.08 at most, but on rutile TiO₂(110) the thickness moved it by up to 0.3 eV (12%).", "adsorption_energy_eV": {"r²SCAN+rVV10": -0.63, "rev-vdW-DF2": -0.54, "RPBE-D3": -0.41}, "agreement": "The 3 functionals agree on the sign. They span 0.22 eV, or 35% of r²SCAN+rVV10's value.", "log10_of_the_desorption_rate_per_s": {"about": "Only an estimate, which takes the binding energy for the barrier. Its prefactor of 1e16 per second is assumed, and could be off by two or three powers of ten. Each 0.1 eV of error in the energy is about another, and r²SCAN+rVV10 mostly binds too strongly, so the true rate is probably higher, and may lie outside the range. A reaction may come first.", "150 °C": {"r²SCAN+rVV10": 8, "range_over_the_functionals": [8, 11]}, "300 °C": {"r²SCAN+rVV10": 10, "range_over_the_functionals": [10, 12]}}, "in_r²SCAN+rVV10": {"geometry": {"about": "A bond here is a distance within 0.4 Å of the sum of two covalent radii, or 0.3 Å with H.", "binding": "No atom of it is within bonding distance of the surface, and it has no ordinary hydrogen bond.", "pair_that_comes_nearest_to_a_bond_ang": {"adsorbate F to surface C": 3.04}, "height_of_its_lowest_F_over_the_outermost_C_ang": 2.89, "largest_move_in_the_slab_but_for_H_ang": {"C": 0.05}, "shortest_distance_to_its_periodic_images_ang": 6.02}, "parts_of_the_energy_eV": {"straining_the_slab": 0.0, "straining_the_adsorbate": 0.03, "between_its_periodic_images_without_the_slab": 0.0, "joining_the_two_in_those_shapes": -0.66}, "rVV10's_term_within_the_whole_eV": -0.43, "bader_charges_e": {"net_on_the_adsorbate's_atoms": -0.05}, "dipole_of_the_free_adsorbate_debye": 0.79, "work_function_clean_and_covered_eV": [4.27, 4.43], "structure": {"about": "In Å, from the slab's nearest atom, with z along the outward normal.", "cell_ang": [[12.274, 0.0, 0.0], [-6.137, 10.629, 0.0], [0.0, 0.0, 21.0]], "adsorbate": ["O 5.26 2.47 3.12", "C 4.41 3.35 3.29", "C 3.01 3.11 3.37", "C 2.60 1.81 3.35", "O 3.39 0.78 3.22", "C 1.15 1.42 3.59", "F 0.32 2.41 3.24", "F 0.96 1.17 4.90", "F 0.81 0.33 2.91", "C 4.90 4.79 3.51", "F 5.02 5.01 4.83", "F 6.09 5.00 2.95", "F 4.04 5.70 3.02", "H 2.30 3.92 3.48", "H 4.32 1.18 3.13"], "nearest_atoms_of_the_slab": ["C 0.00 0.00 0.00", "C 1.23 -0.71 0.00", "C 3.68 6.38 0.00", "C 4.91 5.67 0.00", "C 4.91 1.42 0.02", "C 0.00 1.42 0.01", "C 6.14 2.13 0.02", "C 6.14 6.38 0.00", "C 4.91 4.25 0.00", "C 7.36 5.67 0.01", "C 6.14 3.54 0.01", "C 7.36 4.25 0.01", "C 3.68 2.13 0.02", "C 2.45 0.00 0.01", "C 3.68 3.54 0.01", "C 1.23 2.13 0.02", "C 2.45 1.42 0.02", "C 4.91 0.00 0.03", "C 2.45 5.67 0.02", "C 2.45 4.25 0.02", "C 1.23 3.54 0.03", "C 3.68 -0.71 0.03", "C -1.23 2.13 0.02", "C 3.68 7.79 0.01", "C -1.23 -0.71 0.01", "C 0.00 4.25 0.04", "C -1.23 3.54 0.03", "C 1.23 -2.13 0.01"]}}, "orbital_levels_from_the_vacuum_eV": {"about": "An empty level within 1.2 eV of the vacuum is left out.", "r²SCAN+rVV10": {"free_adsorbate": {"highest_filled": -7.6, "lowest_empty": -3.84}}}, "runs_below": "They are those on the slab with its adsorbate, and any that ran out of memory. The references' had like inputs, and are left out with their warnings. The first steps were stopped after six on purpose, which the DFT code can call a failure.", "run_times": ["relaxations with a learned potential, and not DFT (65 atoms): 34 s on one shared H100.", "search for poses with the learned potential PET-MAD-S 1.6.0 and D3 (65 atoms): 933 s on 16 vCPUs (AMD EPYC).", "r²SCAN+rVV10 first steps from several poses in the DFT code, 3 runs (65 atoms): 406 to 720 s each on 8 vCPUs (AMD EPYC, Intel Xeon).", "r²SCAN+rVV10 relaxation, 3 runs (65 atoms): 189 to 354 s each on 8 vCPUs (AMD EPYC).", "r²SCAN+rVV10 single point, 2 runs (65 atoms): 72 to 83 s each on 8 vCPUs (AMD EPYC, Intel Xeon).", "rev-vdW-DF2 and RPBE single points (65 atoms): 54 s on 8 vCPUs (AMD EPYC)."]}